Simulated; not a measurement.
{"series": "Capture at the levels of O_P in zinc-blende GaP", "what_changes": "the charge", "about": "These values are gathered from the members' own records, and the series may have further members that aren't given here. A pair of members is compared in the methods that have both. The methods disagree on it if two put it in opposite orders, each by more than any stated margin, and it's otherwise too close to tell if one is within that margin. Signs are counted likewise. A percentage is null where the mean size is within the margin. Agreement between methods doesn't show that they're right.", "quantities": [{"quantity": "the level above the valence band, in eV", "methods_and_checks": ["DFT, in supercells of 120 to 224 sites, with the screened hybrid HSE06, r²SCAN with 1/ε∞ of exact exchange (DD-r²SCAN), the middle-range hybrid HISS and plain r²SCAN. Each has its own band edges and its own curves, along the line between the two charges' minima. A small v is a vacancy. HSE06's levels passed their lab check, missing 55 measured ones, mostly in Si, Ge and GaN, by 0.13 eV on average (10% of the gap), while HISS's and r²SCAN's failed it. HSE06's differences within a host missed by 0.14 eV, nearly their own mean size, its only three in oxides were about 0.4 eV too shallow, and no gate oxide or silicon nitride was checked."], "members": [{"member": "(+1/0)", "note": "Its own record has further notes.", "HSE06": 1.39, "DD-r²SCAN": 1.35, "HISS": 1.63, "r²SCAN": 1.05}, {"member": "(0/-1)", "note": "Its own record has further notes.", "HSE06": 1.48, "DD-r²SCAN": 1.52, "HISS": 1.79, "r²SCAN": 1.21}], "agreement": {"margin": 0.03, "all methods": {"on_each_member's_sign": {"agree": 2, "disagree": 0}, "on_each_pair's_order": {"disagree": 0}}, "DD-r²SCAN against HSE06": {"on_each_member's_sign": {"agree": 2, "disagree": 0}, "on_each_pair's_order": {"disagree": 0}, "mean_difference": 0.0, "mean_absolute_difference_as_percent_of_the_mean_size": 2.8, "mean_absolute_difference_in_changes_between_members_as_percent_of_their_mean_size": 88.9}, "HISS against HSE06": {"on_each_member's_sign": {"agree": 2, "disagree": 0}, "on_each_pair's_order": {"disagree": 0}, "mean_difference": 0.275, "mean_absolute_difference_as_percent_of_the_mean_size": 19.2, "mean_absolute_difference_in_changes_between_members_as_percent_of_their_mean_size": 77.8}, "r²SCAN against HSE06": {"on_each_member's_sign": {"agree": 2, "disagree": 0}, "on_each_pair's_order": {"disagree": 0}, "mean_difference": -0.305, "mean_absolute_difference_as_percent_of_the_mean_size": 21.3, "mean_absolute_difference_in_changes_between_members_as_percent_of_their_mean_size": 77.8}}}, {"quantity": "the mean of the two charges' relaxation energies, in eV", "methods_and_checks": ["DFT, in supercells of 120 to 224 sites, with the screened hybrid HSE06, r²SCAN with 1/ε∞ of exact exchange (DD-r²SCAN), the middle-range hybrid HISS and plain r²SCAN. Each has its own band edges and its own curves, along the line between the two charges' minima. A small v is a vacancy. These missed their lab check: 20 in HSE06, mostly in GaN, were too large by 0.17 eV on average (53% of their mean), as an offset and not a factor, though changes within a host were good to 28%."], "members": [{"member": "(+1/0)", "note": "Its own record has further notes.", "HSE06": 0.37, "DD-r²SCAN": 0.39, "HISS": 0.43, "r²SCAN": 0.33}, {"member": "(0/-1)", "note": "Its own record has further notes.", "DD-r²SCAN": 0.77, "HISS": 0.91, "r²SCAN": 0.67}]}, {"quantity": "the classical barrier to capturing a hole, in eV, where the level is in the gap and the curves give one under 2.5", "methods_and_checks": ["DFT, in supercells of 120 to 224 sites, with the screened hybrid HSE06, r²SCAN with 1/ε∞ of exact exchange (DD-r²SCAN), the middle-range hybrid HISS and plain r²SCAN. Each has its own band edges and its own curves, along the line between the two charges' minima. A small v is a vacancy. These missed their lab check: half of 16 in HSE06 were 0.12 to 2.3 eV where the measured activation energy is under 0.09, so a high one doesn't show that the real capture is slow."], "members": [{"member": "(+1/0)", "note": "Its own record has further notes. r²SCAN's rests on an extended curve."}, {"member": "(0/-1)", "note": "Its own record has further notes. HSE06's, DD-r²SCAN's, HISS's and r²SCAN's rest on an extended curve.", "r²SCAN": 0.06}]}]}